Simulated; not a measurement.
{"formula": "NaCeTi2O6", "space_group": "Pmn2_1", "property": "magnetic ground state among collinear orders", "method": {"name": "r²SCAN+U (U = 1 eV on Ce and 1.4 eV on Ti)", "program": "dft", "known_error": "On oxides and halides of Ce and uranium we have tested it on only two measured magnets, which are too few to give its error."}, "notes": ["The moments are spins alone, and a site's is that within a sphere whose radius is about 0.4 of its atom's shortest bond.", "The electrons with a U may settle in several states, and this is the lowest that a search found in this cell. The moment on Ce is the spin alone, without the orbital moment, which opposes the spin and is usually larger.", "In our tests on UO₂, CeO₂ and CeF₃, the gap in r²SCAN+U was about 1 to 3 eV too narrow (against the measured gaps in Chen and Kaltsoyannis, J. Phys. Chem. C 126, 11426, 2022; Lukens et al., Chemical Science, 2023; and Itoh et al., Journal of Luminescence, 2009)."], "caution": "Some of these results are doubtful; see the notes after them.", "structure": {"cell": {"a": 7.694, "b": 5.466, "c": 5.424}, "sites": [["Na", "2a", 0, 0.2249, 0], ["Ce", "2a", 0, 0.7168, 0.4895], ["Ti", "4b", 0.2487, 0.2459, 0.4937], ["O", "2a", 0, 0.261, 0.5623], ["O", "2a", 0, 0.7629, 0.9279], ["O", "4b", 0.2142, 0.9646, 0.283], ["O", "4b", 0.2161, 0.4691, 0.2176]], "relaxed_in": "r²SCAN+U (U = 1 eV on Ce and 1.4 eV on Ti)", "starting_structure": "a guess, made by putting other elements into another crystal's structure, and relaxing or resizing it with learned potentials"}, "values": {"magnetic_order": "antiferromagnetic", "kind_of_order_is_decided_in_this_method": false, "net_moment_μB_per_formula_unit": 0.0, "site_moments_μB": {"Ce": [0.89, -0.89]}, "list_of_orders": [{"order": "spins opposed in half of the Ce–Ce pairs at 5.27 Å, all at 5.42 Å and none at 5.47 Å", "energy_meV_per_magnetic_atom": -0.2}, {"order": "spins opposed in half of the Ce–Ce pairs at 5.27 Å, none at 5.42 Å and none at 5.47 Å", "energy_meV_per_magnetic_atom": -0.2}, {"order": "spins opposed in all of the Ce–Ce pairs at 5.27 Å, none at 5.42 Å and all at 5.47 Å", "energy_meV_per_magnetic_atom": -0.2}, {"order": "the ground state's order (spins opposed in all of the Ce–Ce pairs at 5.27 Å, none at 5.42 Å and none at 5.47 Å)", "energy_meV_per_magnetic_atom": -0.2}, {"order": "parallel spins", "energy_meV_per_magnetic_atom": 0}]}, "ground_state": {"method": "r²SCAN+U", "program": "dft", "energy_above_hull_meV_per_atom": 0}, "notes_on_the_results": {"notes": ["By their coarse meshes of k-points, the list's energies can be several meV off.", "The lowest orders that were compared lie within 1 meV per magnetic atom of each other, so in this method the crystal would order only below about 10 K, if at all, unless other pairs of spins couple more strongly.", "The magnetic order is undecided, since the lowest states are too close to rank with confidence. One of them has a net moment of 1.0 μB per formula unit, and the values are for another. Spins are opposed in all of the Ce–Ce pairs at 5.27 Å and in none at 5.42 Å. The spins form alternating (100) layers, 3.8 Å apart. The pairs that O bridges at over 140° are Ce–O–Ce at 5.27 Å (166°), all opposed; and Ce–O–Ce at 5.42 Å (169°) and 5.47 Å (163°), all parallel.", "This is the lowest state found from nine collinear starts. The list's distances and energies, per Ce, are from rougher runs with fewer k-points, on the structure relaxed from parallel spins. With the full k-points, and relaxed only where that promised a gain, this state lies 0.2 meV per Ce below parallel spins. Relaxing this order promised next to no gain, so its structure is the one to which the parallel start relaxed. The order that is lowest in the list has no final run to set against this one, so the pattern of the opposed spins is in doubt. The gap depends on the order: in r²SCAN+U and on the same k-points, another state, with a net moment of 1.0 μB per formula unit, has a gap that is 0.11 eV narrower. The list leaves out further states, from −0.2 up."]}}